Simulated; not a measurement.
{"formula": "SrBi(BO3)2", "space_group": "C2/c", "property": "Bader charges", "method": {"name": "r²SCAN, with Bader's analysis of the density", "program": "our DFT code", "known_error": "In our tests on over 100 crystals, our DFT code's and VASP's mean charges of an element differed by 0.01 e in the median, and by about 0.3 e at most, in perchlorates, where our DFT code's match a calculation with all the electrons."}, "notes": ["Sites are numbered by element in the order of the structure's list, and are given only where an element's atoms differ by 0.05 e or more.", "A Bader charge is not an oxidation state: in a salt it's usually smaller, and in an alloy it also counts how the atoms share the space.", "Our own script averages the atoms' charges, and gives any maximum of the density on a bond between two like atoms of a non-metal or metalloid to those atoms.", "Electrons between the atoms, as in an electride, count as an atom's unless the density has a maximum there.", "The values leave out spin–orbit coupling."], "caution": "The crystal's structure or ground state is in some doubt; see the notes after the results.", "values": {"mean_charges_e": {"Sr": 1.68, "Bi": 2.28, "B": 2.41, "O": -1.46}, "charges_of_unlike_sites_e": {"O1": -1.5, "O2": -1.45, "O3": -1.44}, "mean_basin_volumes_Å3": {"Sr": 17.0, "Bi": 16.1, "B": 1.7, "O": 16.0}}, "structure": {"cell": {"a": 8.777, "b": 9.703, "c": 6.547, "beta": 107.91}, "sites": [["Sr", "4e", 0, 0.1153, 0.25], ["Bi", "4e", 0, 0.6731, 0.25], ["B", "8f", 0.2266, 0.4055, 0.2261], ["O", "8f", 0.1112, 0.3187, 0.1081], ["O", "8f", 0.1213, 0.14, 0.6591], ["O", "8f", 0.2111, 0.4545, 0.7452]], "relaxed_in": "r²SCAN", "starting_structure": "a calculated one from the Alexandria database"}, "ground_state": {"method": "r²SCAN", "program": "our DFT code", "energy_above_hull_meV_per_atom": 63, "magnetic_order": "none"}, "notes_on_the_results": {"notes": ["The remaining notes are on the crystal's structure and ground state.", "By the formula's charges, its Bi has a partly filled s shell, so in the real crystal those ions may split into two valences and open a gap. In our tests BaBiO₃, SrBiO₃ and BiO₂ were metals with one Bi site, but had gaps in lower forms with two."]}, "run_times": {"this_property": ["Our DFT code, r²SCAN single point with Bader charges (20 atoms, 360 k-points): 28 s on 16 vCPUs (AMD EPYC)."]}}